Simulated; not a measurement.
{"series": "Core levels after a step on hydroxylated monoclinic ZrO₂(-111), with 4.5 bridging OH per nm²: first HfL₄ binds at O–H and loses L as HL; and in this step the grafted group loses L as HL to another O–H", "what_changes": "the ligand L", "about": "These values are gathered from the members' own records, and the series may have further members that aren't given here. A pair of members is compared in the methods that have both. The methods disagree on it if two put it in opposite orders, each by more than any stated margin, and it's otherwise too close to tell if one is within that margin. Signs are counted likewise. A percentage is null where the mean size is within the margin. Agreement between methods doesn't show that they're right.", "quantities": [{"quantity": "Hf 4f7/2 binding energy from the clean face's vacuum level, in eV", "methods_and_checks": ["Plane-wave PAW DFT in VASP 6.6.1, as the difference of total energies with and without a core hole, corrected on a surface for the hole's periodic images. Each functional takes the same structure, which r²SCAN+rVV10 in our DFT code relaxed, mostly from a learned potential's proposal. Each element's binding energies are tied to one measured line, so the functionals' agreement on their size shows little, and it's their changes between members that test them. The runs have a frozen core, and on our test molecules r²SCAN's 2p shifts of Al, Si, P and S were on average 6 to 7% larger than all-electron PySCF's, by up to 0.6 eV, and some metals' were off by as large a share or more. A small shift whose initial- and final-state parts nearly cancel can be off by a larger one. A member with unlike atoms of an element gives the sort that its note names. Unless the quantity names an element, that atom can be of another element from one member to the next, as the one that binds comes first. Outside metals each face has its own zero, its vacuum level, so a change of binding energy between faces includes that of their potentials, and spectra wouldn't show it as it stands. Members can differ in their site and coverage, and their own records have the known errors."], "members": [{"member": "Cl", "note": "4f7/2 of Hf in Cl2Hf, bonded to 2 Cl, and to 4 O of the surface; its sort is unchecked against measurements", "r²SCAN": 20.48, "HSE06": 20.43, "PBEsol": 20.17}, {"member": "NEtMe", "note": "4f7/2 of Hf in C6H16HfN2, bonded to 2 N, and to 4 O of the surface; its own record has a doubt; its sort is unchecked against measurements", "r²SCAN": 19.92, "HSE06": 19.88, "PBEsol": 19.66}, {"member": "NMe₂", "note": "4f7/2 of Hf in C4H12HfN2, bonded to 2 N, and to 4 O of the surface; its own record has a doubt; its sort is unchecked against measurements", "r²SCAN": 19.94, "HSE06": 19.89, "PBEsol": 19.67}], "agreement": {"margin": 0.1, "all methods": {"on_each_member's_sign": {"agree": 3, "disagree": 0}, "on_each_pair's_order": {"agree": 2, "disagree": 0, "too_close_to_tell": 1}}, "HSE06 against r²SCAN": {"on_each_member's_sign": {"agree": 3, "disagree": 0}, "on_each_pair's_order": {"agree": 2, "disagree": 0, "too_close_to_tell": 1}, "mean_difference": -0.0467, "mean_absolute_difference_as_percent_of_the_mean_size": 0.2, "mean_absolute_difference_in_changes_between_members_as_percent_of_their_mean_size": 1.8}, "PBEsol against r²SCAN": {"on_each_member's_sign": {"agree": 3, "disagree": 0}, "on_each_pair's_order": {"agree": 2, "disagree": 0, "too_close_to_tell": 1}, "mean_difference": -0.28, "mean_absolute_difference_as_percent_of_the_mean_size": 1.4, "mean_absolute_difference_in_changes_between_members_as_percent_of_their_mean_size": 8.9}}}, {"quantity": "shift from the substrate's own line, of a surface atom that the species has changed, in eV", "methods_and_checks": ["Plane-wave PAW DFT in VASP 6.6.1, as the difference of total energies with and without a core hole, corrected on a surface for the hole's periodic images. Each functional takes the same structure, which r²SCAN+rVV10 in our DFT code relaxed, mostly from a learned potential's proposal. Each element's binding energies are tied to one measured line, so the functionals' agreement on their size shows little, and it's their changes between members that test them. The runs have a frozen core, and on our test molecules r²SCAN's 2p shifts of Al, Si, P and S were on average 6 to 7% larger than all-electron PySCF's, by up to 0.6 eV, and some metals' were off by as large a share or more. A small shift whose initial- and final-state parts nearly cancel can be off by a larger one. A member with unlike atoms of an element gives the sort that its note names. Unless the quantity names an element, that atom can be of another element from one member to the next, as the one that binds comes first. Outside metals each face has its own zero, its vacuum level, so a change of binding energy between faces includes that of their potentials, and spectra wouldn't show it as it stands. Members can differ in their site and coverage, and their own records have the known errors."], "members": [{"member": "Cl", "note": "1s of surface O bonded to Zr, and to Hf of the species; its sort is unchecked against measurements", "r²SCAN": -1.42, "HSE06": -1.44, "PBEsol": -1.35}, {"member": "NEtMe", "note": "1s of surface O bonded to Zr, and to Hf of the species; its own record has a doubt; its sort is unchecked against measurements", "r²SCAN": -1.1, "HSE06": -1.12, "PBEsol": -1.07}, {"member": "NMe₂", "note": "1s of surface O bonded to Zr, and to Hf of the species; its own record has a doubt; its sort is unchecked against measurements", "r²SCAN": -1.09, "HSE06": -1.11, "PBEsol": -1.05}], "agreement": {"margin": 0.1, "all methods": {"on_each_member's_sign": {"agree": 3, "disagree": 0}, "on_each_pair's_order": {"agree": 2, "disagree": 0, "too_close_to_tell": 1}}, "HSE06 against r²SCAN": {"on_each_member's_sign": {"agree": 3, "disagree": 0}, "on_each_pair's_order": {"agree": 2, "disagree": 0, "too_close_to_tell": 1}, "mean_difference": -0.02, "mean_absolute_difference_as_percent_of_the_mean_size": 1.7, "mean_absolute_difference_in_changes_between_members_as_percent_of_their_mean_size": 0.0}, "PBEsol against r²SCAN": {"on_each_member's_sign": {"agree": 3, "disagree": 0}, "on_each_pair's_order": {"agree": 2, "disagree": 0, "too_close_to_tell": 1}, "mean_difference": 0.0467, "mean_absolute_difference_as_percent_of_the_mean_size": 3.9, "mean_absolute_difference_in_changes_between_members_as_percent_of_their_mean_size": 12.1}}}, {"quantity": "N 1s binding energy from the clean face's vacuum level, in eV", "methods_and_checks": ["Plane-wave PAW DFT in VASP 6.6.1, as the difference of total energies with and without a core hole, corrected on a surface for the hole's periodic images. Each functional takes the same structure, which r²SCAN+rVV10 in our DFT code relaxed, mostly from a learned potential's proposal. Each element's binding energies are tied to one measured line, so the functionals' agreement on their size shows little, and it's their changes between members that test them. The runs have a frozen core, and on our test molecules r²SCAN's 2p shifts of Al, Si, P and S were on average 6 to 7% larger than all-electron PySCF's, by up to 0.6 eV, and some metals' were off by as large a share or more. A small shift whose initial- and final-state parts nearly cancel can be off by a larger one. A member with unlike atoms of an element gives the sort that its note names. Unless the quantity names an element, that atom can be of another element from one member to the next, as the one that binds comes first. Outside metals each face has its own zero, its vacuum level, so a change of binding energy between faces includes that of their potentials, and spectra wouldn't show it as it stands. Members can differ in their site and coverage, and their own records have the known errors."], "members": [{"member": "NEtMe", "note": "1s of N in C6H16HfN2, bonded to 2 C and Hf, and to Zr of the surface; its own record has a doubt; its sort is unchecked against measurements", "r²SCAN": 402.45, "HSE06": 402.53, "PBEsol": 402.64}, {"member": "NMe₂", "note": "1s of N in C4H12HfN2, bonded to 2 C and Hf, and to Zr of the surface; its own record has a doubt; its sort is unchecked against measurements", "r²SCAN": 402.59, "HSE06": 402.68, "PBEsol": 402.78}], "agreement": {"margin": 0.1, "all methods": {"on_each_member's_sign": {"agree": 2, "disagree": 0}, "on_each_pair's_order": {"agree": 1, "disagree": 0}}, "HSE06 against r²SCAN": {"on_each_member's_sign": {"agree": 2, "disagree": 0}, "on_each_pair's_order": {"agree": 1, "disagree": 0}, "mean_difference": 0.085, "mean_absolute_difference_as_percent_of_the_mean_size": 0.0, "mean_absolute_difference_in_changes_between_members_as_percent_of_their_mean_size": 7.1}, "PBEsol against r²SCAN": {"on_each_member's_sign": {"agree": 2, "disagree": 0}, "on_each_pair's_order": {"agree": 1, "disagree": 0}, "mean_difference": 0.19, "mean_absolute_difference_as_percent_of_the_mean_size": 0.0, "mean_absolute_difference_in_changes_between_members_as_percent_of_their_mean_size": 0.0}}}, {"quantity": "C 1s binding energy from the clean face's vacuum level, in eV", "methods_and_checks": ["Plane-wave PAW DFT in VASP 6.6.1, as the difference of total energies with and without a core hole, corrected on a surface for the hole's periodic images. Each functional takes the same structure, which r²SCAN+rVV10 in our DFT code relaxed, mostly from a learned potential's proposal. Each element's binding energies are tied to one measured line, so the functionals' agreement on their size shows little, and it's their changes between members that test them. The runs have a frozen core, and on our test molecules r²SCAN's 2p shifts of Al, Si, P and S were on average 6 to 7% larger than all-electron PySCF's, by up to 0.6 eV, and some metals' were off by as large a share or more. A small shift whose initial- and final-state parts nearly cancel can be off by a larger one. A member with unlike atoms of an element gives the sort that its note names. Unless the quantity names an element, that atom can be of another element from one member to the next, as the one that binds comes first. Outside metals each face has its own zero, its vacuum level, so a change of binding energy between faces includes that of their potentials, and spectra wouldn't show it as it stands. Members can differ in their site and coverage, and their own records have the known errors."], "members": [{"member": "NEtMe", "note": "1s of C in C6H16HfN2, bonded to 3 H and N; its own record has a doubt; its sort is unchecked against measurements", "r²SCAN": 289.99, "HSE06": 289.99, "PBEsol": 289.98}, {"member": "NMe₂", "note": "1s of C in C4H12HfN2, bonded to 3 H and N; its own record has a doubt; its sort is unchecked against measurements", "r²SCAN": 290.06, "HSE06": 290.07, "PBEsol": 290.06}], "agreement": {"margin": 0.1, "all methods": {"on_each_member's_sign": {"agree": 2, "disagree": 0}, "on_each_pair's_order": {"agree": 0, "disagree": 0, "too_close_to_tell": 1}}, "HSE06 against r²SCAN": {"on_each_member's_sign": {"agree": 2, "disagree": 0}, "on_each_pair's_order": {"agree": 0, "disagree": 0, "too_close_to_tell": 1}, "mean_difference": 0.005, "mean_absolute_difference_as_percent_of_the_mean_size": 0.0, "mean_absolute_difference_in_changes_between_members_as_percent_of_their_mean_size": null}, "PBEsol against r²SCAN": {"on_each_member's_sign": {"agree": 2, "disagree": 0}, "on_each_pair's_order": {"agree": 0, "disagree": 0, "too_close_to_tell": 1}, "mean_difference": -0.005, "mean_absolute_difference_as_percent_of_the_mean_size": 0.0, "mean_absolute_difference_in_changes_between_members_as_percent_of_their_mean_size": null}}}]}